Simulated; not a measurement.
{"formula": "Cu4Zn", "space_group": "I4/m", "property": "orbital make-up of the electronic states", "method": {"name": "r²SCAN, with Löwdin's projections of the states", "program": "our DFT code", "known_error": "In our tests on 61 crystals, our DFT code and VASP agreed within 0.05 eV on a centre and 1 point on a share nine times in ten, but another choice of orbitals often changes a share by 10 to 60% of itself, and typically moves a centre by 0.1 eV, or by 0.3 for an early metal's d and 0.7 for a metal's p."}, "notes": ["Our DFT code projects the states on free atoms' orbitals, made orthogonal by Löwdin's method, and our own script averages over energy, so counts and shares are approximate.", "A shell's centre is the mean energy of the middle 80% of its filled states, over all its element's atoms, and its marks are the means around their 10% and 90% points. Its count includes its share of the bonds, so a formally empty shell has one too.", "In our tests against measurement (in arXiv:1505.05245 and arXiv:2007.11150), r²SCAN put the d states of Zn and Cd 1.6 to 3.2 eV too high.", "Energies are from the Fermi level, and states are counted down to −12 eV, or −17 for Zn 3d. A shell may have gaps between its marks, so its centre is a mean and needn't be a level. Weight in a distant band can pull a mark far out, and the centre too.", "Densities of states are of both spins, and are converged to about 5%, except beside narrow peaks and in dips. Those at the Fermi level are averaged over about 0.1 eV, so beside a steep edge they take in its tail."], "caution": "Some of these results are doubtful; see the notes after them.", "values": {"filled_shells": {"Cu 3d": {"electrons_per_atom": 9.8, "centre_eV": -3.17, "lower_mark_eV": -4.6, "upper_mark_eV": -2.0}, "Zn 3d": {"electrons_per_atom": 10.0, "centre_eV": -7.72, "lower_mark_eV": -7.9, "upper_mark_eV": -7.1}}, "states_at_the_fermi_level_per_eV_per_atom": 0.27, "mean_states_per_eV_per_atom_in_ranges_from_the_fermi_level": {"−1.5 to 0 eV": 0.33, "−0.3 to 0 eV": 0.28, "0 to 0.3 eV": 0.27, "0 to 1.5 eV": 0.26}, "shares_at_the_fermi_level_percent": {"Cu 3d": 26, "Zn 3d": 1, "the rest": 74}, "states_at_the_fermi_level_per_eV_per_atom_of_its_element": {"Cu 3d": 0.088, "Zn 3d": 0.008}}, "structure": {"cell": {"a": 5.696, "c": 3.642}, "sites": [["Cu", "8h", 0.1983, 0.4005, 0], ["Zn", "2a", 0, 0, 0]], "relaxed_in": "r²SCAN", "starting_structure": "a calculated one from the Alexandria database"}, "ground_state": {"method": "r²SCAN", "program": "our DFT code", "energy_above_hull_meV_per_atom": 3, "magnetic_order": "none"}, "notes_on_the_results": {"notes": ["Within 1.5 eV of the Fermi level the density of states, per eV and atom and averaged over about 0.1 eV, is highest (0.47) at the lower end of that range. Within 1.5 eV of the Fermi level it is lowest (0.23) at the upper end of that range.", "The rest of the states lies in shells that aren't named, such as most elements' outer s, or in no orbital, as between the atoms. At the Fermi level it is so large that the named shells are a poor description. Most metals' empty p shells aren't projected on, so their neighbours' counts and shares take in part of that weight."]}, "run_times": {"this_property": ["Our DFT code, r²SCAN single point with density of states (5 atoms, 12×12×12 k-mesh, 21×21×21 k-mesh for the density of states): 18 s on 16 vCPUs (AMD EPYC)."]}}